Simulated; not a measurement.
{"step": "ScCp2Cl* + AlH2* → ScCp2* + AlH2Cl*", "abbreviations": {"Cp": "cyclopentadienyl, C5H5"}, "face": "Al₃Sc(111)", "about": "Part of a network of reactions for the thermal atomic layer deposition of Al3Sc on itself. The slab was cut from the crystal at rev-vdW-DF2's lattice (a = 4.094 Å), and is 7.3 Å thick, with its lowest 50% of atoms held and Al and Sc outermost. In rev-vdW-DF2 it had the lowest surface energy of 9 endings of 5 low-index faces that aren't polar, each in its smallest cell, at chemical potentials midway between those of the film's equilibria with its two neighbouring solids. In rev-vdW-DF2's tests of this slab with Cl, CO and an adatom, a finer k-mesh than the energies' moved an energy of adsorption by up to 0.03 eV (2.3%), a wider cell (where the site was the same) by 0.04 eV (2.8%), and more held layers by 0.11 eV (7.6%), where the percentages are of those energies' mean size.", "method": "Plane-wave PAW DFT in our DFT code. rev-vdW-DF2 made the structures and vibrations, from starts that learned potentials proposed, and r²SCAN+rVV10, optB88-vdW and RPBE are single points on those structures. optB88-vdW is close kin to rev-vdW-DF2, so their agreement shows little, and RPBE has no dispersion, so it binds large fragments too weakly. A star marks what is adsorbed. Each fragment is alone in its cell on a clean face, where a film that grows is crowded and rough. Energies are electronic, with no zero-point energy unless they say so. The slab is Al84Sc28, with its lowest 56 atoms held, in a cell of 2.03 nm² by 27.5 Å, with a dipole correction. Its k-mesh is 2×2 shifted for structures and 2×2 shifted for energies, which are extrapolated from a Gaussian smearing of 0.2 eV. Each energy had a search for lower electronic states. rev-vdW-DF2's also tested for a magnet, and the other methods have spin only where it found one. Wavenumbers are with the slab held still, so by the reduced mass the stretch of a bond to one of its atoms is too low, by up to about half where that atom is much the lighter. Reactants and products are each at their lowest found, and apart, from runs that aren't among those timed here. For a metal complex that any cycle doses, a whole silane, H2, O2, O3 and N2O, that is only among the forms in which it lands from the gas. Atoms count as bonded within 1.22 times the sum of their covalent radii plus 0.1 Å, and hollows of different stacking aren't told apart.", "search": "The learned potential PET-MAD began 18 scans and 40 guesses with the bonds half made, and refined the lowest, which it also tried at 24 other places. Another learned potential climbed from 32 copies of the lowest tops. DFT tried 4 of the lowest paths, and a lower one may exist. Moves between sites and conformers are taken to be faster than the step. One calculator jumped between all these structures, which is the likely cause of any warning on its trajectory's energy.", "known_errors": ["Against 15 barriers of small molecules on Ru, Rh, Ir and NiAl, derived from measurements (three are those of functionals that match molecular beams, one of them RPBE), the mean absolute error was 0.41 eV (46% of the mean size) in rev-vdW-DF2, 0.50 (55%) in r²SCAN+rVV10, 0.35 (39%) in optB88-vdW and 0.16 (18%) in RPBE. On average rev-vdW-DF2 put the 7 from the gas 0.56 eV (77%) too low, the 5 splittings on the surface 0.29 eV (31%) too low and the 3 recombinations 0.28 eV (22%) too high. In rev-vdW-DF2, 29 differences between them of over 0.2 eV (0.87 on average) were 58% off, and 86% had the right sign. So rev-vdW-DF2 missed our pass mark (0.2 eV and 25%, with differences under 50% off and 85% right in sign). RPBE met it. Trends between faces are barely tested. No measured case had a halogen, a precursor or a large ligand, or was on Mo or a silicide.", "In all 26 whole reactions that were checked against tabulated enthalpies (of metal halides, carbonyls and RuO₄), all four methods put the way from the gaseous precursor to the film too far uphill, by a mean 1.6 to 1.9 eV a molecule (47% to 57% of the mean size). Their spread doesn't show this error, and how it's shared among the steps is unknown.", "A random 162 steps were searched again on PET-MAD alone, about three times as hard and from another seed. In rev-vdW-DF2 its top was over 0.1 eV lower (about 14% of a typical barrier) in 24, and that much higher in 11. Only 10 of the lower ones were converged saddles that lead to the products, and those were at most 0.5 eV lower.", "As a test of the program alone, VASP made r²SCAN+rVV10 single points on the same structures for 1099 steps of smaller fragments without spin. Its barriers differed from our DFT code's by a mean 0.004 eV (0.6% of their mean size), and by at most 0.03."], "outcome": "The top is a saddle that was converged on DFT's forces, with a negative curvature along its mode. DFT relaxations from its two sides gave the structures before and after it. Those could stop at 0.05 eV/Å, so either may be a shelf and no true minimum.", "top_above_the_reactants_eV": {"rev-vdW-DF2": 0.6, "r²SCAN+rVV10": 0.64, "optB88-vdW": 0.65, "RPBE": 0.8, "range": "0.20 eV, 30% of their mean size (0.05 eV without RPBE)"}, "reaction_energy_eV": {"rev-vdW-DF2": 0.32, "r²SCAN+rVV10": 0.29, "optB88-vdW": 0.43, "RPBE": 0.56, "range": "0.27 eV, 68% of their mean size (0.14 eV without RPBE)", "signs": "agree"}, "rates": {"about": "By transition-state theory, at kT/h over the highest in free energy of the top and the two sides, with no tunnelling, diffusion or count of equivalent paths. Where two fragments meet, a constant is per site, and is to be multiplied by both coverages. The adsorbate's atoms vibrate harmonically on a rigid slab, with imaginary modes and those under 50 cm⁻¹ raised to that, which understates the entropy of what is loosely bound.", "°C": [200, 300, 400], "forward": {"rev-vdW-DF2_zero_point_change_to_the_top_eV": -0.03, "rev-vdW-DF2_prefactor_over_the_top_at_300_°C_per_s": "3.1e+12", "log10_rate_constant_per_s": {"rev-vdW-DF2": [6.4, 7.5, 8.3], "r²SCAN+rVV10": [6.0, 7.1, 7.9], "optB88-vdW": [5.9, 7.0, 7.9], "RPBE": [4.3, 5.8, 6.8], "range": [2.1, 1.7, 1.5], "range_without_RPBE": [0.5, 0.5, 0.4]}}, "backward": {"rev-vdW-DF2_zero_point_change_to_the_top_eV": 0.0, "rev-vdW-DF2_prefactor_over_the_top_at_300_°C_per_s": "6.5e+12", "log10_rate_constant_per_s": {"rev-vdW-DF2": [9.9, 10.4, 10.8], "r²SCAN+rVV10": [9.0, 9.7, 10.2], "optB88-vdW": [10.4, 10.9, 11.2], "RPBE": [10.3, 10.8, 11.1], "range": [1.4, 1.2, 1.0], "range_without_RPBE": [1.4, 1.2, 1.0]}}}, "in_rev-vdW-DF2": {"apart": {"ScCp2Cl*": "Cl to 1 Sc", "AlH2*": "Al to 2 Al and 1 Sc; H to 1 Sc", "AlH2Cl*": "Al to 2 Al and 1 Sc; H to 1 Al; H to 1 Sc", "ScCp2*": "Sc to 3 Al and 1 Sc; C to 1 Sc (×5)"}, "along_the_path": {"before": {"eV_against_the_top_on_the_structures_mesh": -0.5, "parting_Sc1–Cl22_Å": 2.69, "forming_Cl22–Al23_Å": 4.02, "bonded": "Sc to 2 Al; C to 1 Sc; H to 1 Sc (×2); Cl to 1 Al and 1 Sc; Al to 2 Al and 1 Sc"}, "top": {"eV_against_the_top_on_the_structures_mesh": 0.0, "parting_Sc1–Cl22_Å": 4.06, "forming_Cl22–Al23_Å": 2.55, "bonded": "Sc to 2 Al and 1 Sc; C to 1 Sc; H to 1 Sc (×2); Cl to 1 Al and 1 Sc; Al to 2 Al and 1 Sc"}, "after": {"eV_against_the_top_on_the_structures_mesh": -0.17, "parting_Sc1–Cl22_Å": 4.39, "forming_Cl22–Al23_Å": 2.27, "bonded": "Sc to 2 Al and 1 Sc; C to 1 Sc; H to 1 Sc (×2); Cl to 1 Al; Al to 2 Al and 1 Sc"}}, "at_the_top": {"bonds_to_the_slab_Å": {"Sc1–Al(s)": [3.22, 3.29], "Sc1–Sc(s)": [3.61], "C4–Sc(s)": [2.7], "H5–Sc(s)": [2.17], "Cl22–Al(s)": [2.57], "Cl22–Sc(s)": [3.07], "Al23–Al(s)": [2.69, 2.86], "Al23–Sc(s)": [2.83], "H24–Sc(s)": [2.06]}, "own_bonds_Å": {"Sc1–C2": 2.49, "Sc1–C4": 2.49, "C2–C4": 1.43, "Sc1–C6": 2.52, "C4–C6": 1.42, "Sc1–C8": 2.48, "C6–C8": 1.41, "Sc1–C10": 2.46, "C2–C10": 1.41, "C8–C10": 1.43, "Sc1–C12": 2.5, "Sc1–C14": 2.49, "C12–C14": 1.42, "Sc1–C16": 2.48, "C14–C16": 1.42, "Sc1–C18": 2.5, "C16–C18": 1.42, "Sc1–C20": 2.49, "C12–C20": 1.42, "C18–C20": 1.42, "Cl22–Al23": 2.55, "Al23–H24": 1.68, "Al23–H25": 1.59}, "bader_charge_e": -0.53, "bader_charges_e": {"Sc1": 1.59, "C2": -0.14, "C4": -0.28, "C6": -0.14, "C8": -0.13, "C10": -0.14, "C12": -0.16, "C14": -0.17, "C16": -0.16, "C18": -0.12, "C20": -0.16, "Cl22": -0.86, "Al23": 1.44}, "work_function_eV": {"clean": 4.43, "with_it": 4.05}, "d_band_centre_of_the_bonded_atoms_when_clean_eV": 1.96, "largest_move_of_a_slab_atom_Å": 0.18, "wavenumbers_cm-1": "81i 37 40 47 67 71 83 93 97 103 112 140 180 188 235 237 243 246 288 320 366 396 425 550 590 594 596 598 727 759 771 790 797 820 824 826 830 848 850 887 891 933 981 994 1009 1027 1041 1042 1044 1058 1062 1126 1128 1222 1241 1342 1351 1365 1365 1415 1423 1427 1428 1489 1867 2791 3099 3113 3119 3120 3130 3133 3135 3148 3153", "structure_Å": "Sc1 0.00 0.00 2.91; C2 -1.75 1.72 3.35; H3 -1.59 2.75 3.01; C4 -2.37 0.69 2.59; H5 -3.07 0.88 1.75; C6 -2.42 -0.48 3.41; H7 -2.87 -1.43 3.12; C8 -1.79 -0.18 4.63; H9 -1.65 -0.87 5.45; C10 -1.36 1.18 4.59; H11 -0.85 1.72 5.39; C12 2.01 -1.46 3.21; H13 2.28 -2.21 2.48; C14 2.47 -0.12 3.23; H15 3.16 0.34 2.52; C16 1.93 0.51 4.38; H17 2.11 1.55 4.68; C18 1.16 -0.45 5.08; H19 0.64 -0.28 6.02; C20 1.18 -1.65 4.34; H21 0.68 -2.58 4.61; Cl22 1.84 3.55 2.24; Al23 0.81 5.88 2.12; H24 -0.85 5.76 1.89; H25 1.25 6.31 3.58; Sc(s) -2.00 0.40 -0.07; Al(s) 0.17 -1.52 0.08; Al(s) 0.70 1.26 -0.04; Sc(s) 3.43 2.34 -0.09; Al(s) 1.27 4.24 -0.17; Sc(s) -0.88 6.09 -0.14; Al(s) 1.89 7.07 -0.03"}}, "notes": ["ScCp2Cl* is taken as it lands from the gas, with no full bond from its Sc to the slab. A form with one may be much lower, and may be the one in which it lands on another face.", "Whatever has over nine atoms other than H is in a wider cell than the rest. Each energy is taken against its own cell's clean slab."], "run_times": ["a search for a fragment's poses with the learned potential PET-MAD (134 atoms): 1,449 s on 16 vCPUs (Intel Xeon).", "a search for a step's saddles with the learned potential PET-MAD (137 atoms): 2,390 s on 16 vCPUs (AMD EPYC).", "rev-vdW-DF2 search for a saddle and its ends in our DFT code, with the learned potential PET-MAD choosing the steps, 2 runs (137 atoms): 1,022 to 1,993 s each on 16 vCPUs (AMD EPYC, Intel Xeon).", "rev-vdW-DF2 relaxation of a slab in our DFT code (112 atoms): 53 s on 16 vCPUs (AMD EPYC).", "rev-vdW-DF2 single point on a slab in our DFT code, with a search for lower electronic states, 3 runs (112 to 137 atoms): 47 to 405 s each on 16 vCPUs (AMD EPYC, Intel Xeon).", "r²SCAN+rVV10 single point on a slab in our DFT code, with a search for lower electronic states, 2 runs (112 to 137 atoms): 153 to 544 s each on 16 vCPUs (AMD EPYC, Intel Xeon).", "optB88-vdW single point on a slab in our DFT code, with a search for lower electronic states, 2 runs (112 to 137 atoms): 37 to 153 s each on 16 vCPUs (AMD EPYC, Intel Xeon).", "RPBE single point on a slab in our DFT code, with a search for lower electronic states, 2 runs (112 to 137 atoms): 37 to 89 s each on 16 vCPUs (AMD EPYC, Intel Xeon).", "searches for saddles and their ends with a learned potential, and not DFT (137 atoms): 27 s on one shared H100.", "rev-vdW-DF2 force constants of an adsorbate by finite differences in our DFT code, 5 runs (137 atoms): 690 to 4,989 s each on 16 vCPUs (AMD EPYC, Intel Xeon)."]}